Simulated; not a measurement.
{"title": "the dangling bond of (*Si)(*SiH)₂Si• taking F from CF₄, on Si(110), with one H on each top Si atom", "sort": "a dangling bond's halogenation", "process": "chemical etching, by neutral molecules or atoms in a vacuum, with no ions, light or solvent", "equation": "(*Si)(*SiH)₂Si• + CF₄(g) → (*Si)(*SiH)₂SiF + CF₃(g)", "notation": "A star marks an atom that is bound to the rest of the solid, a dot a dangling bond, and (g) one molecule or atom in the gas.", "surface": "Si(110), with one H on each top Si atom. On the reacting Si atom, H was taken off, which leaves a dangling bond.", "molecules": ["CF₄, carbon tetrafluoride"], "series": [{"series": "A dangling bond takes a halogen from a molecule (the surface: Si(110), with one H on each top Si atom; the site: 1; the atom's end groups: none; the atom's bonds to the solid: 3)", "what_changes": "the etchant", "here": "CF₄"}, {"series": "A dangling bond takes a halogen from a molecule (the etchant: CF₄; the atom's end groups: none; the atom's bonds to the solid: 3)", "what_changes": "the surface and its site", "here": "Si(110), with one H on each top Si atom; site 1; (*Si)(*SiH)₂Si"}], "method": {"slab": "The slab was cut from the bulk crystal, with 5 atomic layers and an H-capped back. The lowest layer and its H are held. For this record DFT relaxed all but the 24 held atoms of the slab's 83 (Si₆₀H₂₃), in a periodic cell of 11.53 by 10.87 Å at 90° (1.25 nm²) that is 27.5 Å high. The cell's sides and the held atoms' places were set beforehand, with our DFT code, another plane-wave PAW code.", "dft": "Plane-wave PAW DFT in VASP 6.6.1, with a cutoff of 500 eV, a 2×2 mesh of k-points shifted from Γ by 0.5 and 0.5 of a step, Gaussian smearing of 0.01 eV and a dipole correction. Each gas is one molecule in a box, at the same cutoff. The PAW datasets are VASP's C_GW_new, F_GW_new, H_GW and Si, whose projectors are applied in real space on slabs. Structures were converged on r²SCAN+rVV10's own forces, to 0.03 eV/Å unless a doubt says otherwise, by our optimiser, in which a learned potential only chooses the next point. Each energy is then a single point from a fresh start, with its total moment held at a whole number. Where a closed shell on a slab had orbitals that polarise easily, or a narrow gap, a start with opposed moments was tried too, and a triplet if that won, if the gap was narrow or, in r²SCAN+rVV10, if one atom had filled and empty levels close together. A molecule with a small gap was tried at other total moments. Other methods began from r²SCAN+rVV10's moments, and on a slab kept an open shell's total. The lowest state is given, and that search can miss a lower one. The values in HSE06-D3(BJ), rev-vdW-DF2 and RPBE are such single points on r²SCAN+rVV10's structures, and not those methods' own minima or saddles. RPBE has no dispersion term, so can put a state that dispersion binds, as it does a large adsorbed molecule, far too high. Short launches in RPBE start each run, seed its spins, and print the charges of r²SCAN+rVV10's orbitals, which they then hold still. Their energies and forces, of which VASP can warn, aren't used. HSE06's exact exchange is on VASP's coarser grid (PRECFOCK = Fast), which by an estimate puts about 1% of such cases off by 0.02 to 0.05 eV, or over 10% of a small value.", "search": "Paths were searched with the potential PET-MAD (PET-MAD-S 1.6, learned from r²SCAN without spin), with D3(BJ) added. From 1 choice of reacting atoms it relaxed 80 poses with the bonds half made, tried to climb from 16 of them to saddles, and drove the bonds from 26 other starts, and found 0 paths. One of the lowest paths was then tried in DFT. Each saddle has a negative curvature in DFT, and was followed down on both sides. A lower path, or another reaction altogether, may exist. Any barrier between the gas and the path's start wasn't searched for in DFT. Beside those counts, a second search from 35 new starts, with another learned potential, offered DFT one further path. The path that is given came from it. The lowest product was also sought by a second search, from new starts.", "clusters": "A value “on a cluster” is the slab's in HSE06-D3(BJ), plus the named method's less HSE06-D3(BJ)'s on CH9F4Si4, which is cut from each structure around the reacting atoms, with H on its 7 cut bonds. A gas is its own cluster. Those runs are PySCF's, all-electron and scalar-relativistic (X2C), with density fitting and no counterpoise correction. The functionals are in x2c-TZVPPall with added diffuse functions, and the VV10 and rVV10 terms are evaluated on densities that were converged without them. CCSD(T) is on restricted Hartree–Fock orbitals in x2c-TZVPPall, with a frozen core, and without the empty natural orbitals that MP2 and HSE06 hardly fill. MP2 adds those orbitals and the step to x2c-QZVPPall with diffuse functions, without extrapolating. Whatever the cluster leaves out, such as most of a molecule's binding by dispersion, stays the hybrid's. As a test of the cut, the change from r²SCAN+rVV10 to HSE06-D3(BJ) in the barrier differs by 0.07 eV between cluster and slab, or 5% of that value. In six steps of deposition, ωB97M-V's values on a cluster lay a mean 0.07 eV (6%) from its values on the whole slab in our DFT code, mostly binding more, and 0.19 eV (25%) for one adsorption.", "zero_point_terms": "They are harmonic, from the vibrations of 11 atoms at and around the reacting bonds, with all the others held. DFT's are from central differences of 0.03 Å, which soften the turning of an X–H, so that a free H₂'s or HF's reads up to about 200i cm⁻¹. "}, "known_errors": ["For five abstractions of H from silanes and germane by H or Br atoms in the gas, whose measured activation energies are 0.03 to 0.22 eV, r²SCAN+rVV10 and HSE06-D3(BJ) gave no barrier, and CCSD(T) on r²SCAN+rVV10's paths was 67% too low, so all missed our mark. These checks, and any counts of repeated searches, are from calculations in our DFT code, another code. The quickest 26 of 28 steps that were searched afresh in both codes had the same sort of outcome, though in one a search found only a part of the path. Their r²SCAN+rVV10 barriers and other energies differed by a mean 0.018 eV (under 2%), and by at most 0.05 eV but for two reaction energies (0.13 and 0.28 eV), whose searches probably found different products. The other 2 weren't compared.", "In a random 44 steps with a whole barrier, a harder search from another seed moved that by a mean 0.04 eV (3%), and lowered no highest saddle by over 0.05 eV, but in two it found only a barrier 0.3 or 0.5 eV (5 or 48%) higher. Of eight with a partial or stray path, it lowered one by 1.05 eV (75% of those barriers' mean). Of 11 with no barrier, it gave a saddle in one. ", "Energies are electronic ones, extrapolated to no smearing, with no zero-point, thermal or entropy terms and no spin–orbit coupling. They hold for this slab and coverage, and the slab's size wasn't varied for this case."], "doubts": ["Semilocal DFT spreads an unpaired electron too widely, which usually lowers a radical's barriers, and can remove them."], "reacting_bonds": {"mechanism_searched": "The reacting Si atom takes F from the molecule, whose rest leaves as a radical.", "site_and_mechanism": "directly", "bonds_to_form": ["Si49–F85"], "bonds_to_break": ["F85–C84"]}, "outcome": "One saddle was found on the path.", "values": [{"quantity": "barrier", "definition": "The energy of the saddle less that of the path's start.", "eV": {"r²SCAN+rVV10": 1.26, "CCSD(T) on a cluster": null, "HSE06-D3(BJ)": 1.57, "rev-vdW-DF2": 1.04, "RPBE": 1.21, "ωB97M-V on a cluster": 1.65}, "agreement": "The slab's 3 methods with dispersion span 0.53 eV, or 42% of r²SCAN+rVV10's value.", "zero_point_term_to_add_eV": {"r²SCAN+rVV10": -0.07}}, {"quantity": "saddle's energy from the gas", "definition": "The energy of the saddle less that of the reactants apart. It's negative where the saddle lies below the gas's level.", "eV": {"r²SCAN+rVV10": 1.12, "CCSD(T) on a cluster": null, "HSE06-D3(BJ)": 1.45, "rev-vdW-DF2": 0.91, "RPBE": 1.26, "ωB97M-V on a cluster": 1.53}, "agreement": "The slab's 3 methods with dispersion agree on the sign, and span 0.54 eV, or 48% of r²SCAN+rVV10's value. RPBE, without dispersion, has the same sign as r²SCAN+rVV10.", "zero_point_term_to_add_eV": {"r²SCAN+rVV10": -0.06}}, {"quantity": "reverse barrier", "definition": "The energy of the saddle less that of the path's end.", "eV": {"r²SCAN+rVV10": 1.6, "CCSD(T) on a cluster": null, "HSE06-D3(BJ)": 1.72, "rev-vdW-DF2": 1.32, "RPBE": 1.43, "ωB97M-V on a cluster": 1.87}, "agreement": "The slab's 3 methods with dispersion span 0.40 eV, or 25% of r²SCAN+rVV10's value.", "zero_point_term_to_add_eV": {"r²SCAN+rVV10": -0.02}}, {"quantity": "largest rise", "definition": "Each method's own largest rise from one state to a later one, between the reactants and the products, among the states that it calculated. In r²SCAN+rVV10 it's from the path's start to the saddle.", "eV": {"r²SCAN+rVV10": 1.26, "CCSD(T) on a cluster": null, "HSE06-D3(BJ)": 1.57, "rev-vdW-DF2": 1.04, "RPBE": 1.26, "ωB97M-V on a cluster": 1.65}, "agreement": "The slab's 3 methods with dispersion span 0.53 eV, or 42% of r²SCAN+rVV10's value.", "zero_point_term_to_add_eV": {"r²SCAN+rVV10": -0.07}}, {"quantity": "adsorption energy", "definition": "The energy of the path's start less that of the reactants apart. It's negative where the gas binds, before it reacts. Only places near the reacting sites were searched.", "eV": {"r²SCAN+rVV10": -0.14, "CCSD(T) on a cluster": -0.12, "HSE06-D3(BJ)": -0.12, "rev-vdW-DF2": -0.13, "RPBE": 0.06, "ωB97M-V on a cluster": -0.11}, "agreement": "The slab's 3 methods with dispersion agree on the sign, and span 0.02 eV, or 14% of r²SCAN+rVV10's value. RPBE, without dispersion, has the opposite sign to r²SCAN+rVV10.", "zero_point_term_to_add_eV": {"r²SCAN+rVV10": 0.0}}, {"quantity": "reaction energy", "definition": "The energy of the products apart less that of the reactants apart. It's negative where the step releases energy. The surface after was relaxed from this path's end, and may not be in its lowest form.", "eV": {"r²SCAN+rVV10": -0.29, "CCSD(T) on a cluster": -0.21, "HSE06-D3(BJ)": -0.14, "rev-vdW-DF2": -0.25, "RPBE": -0.27, "ωB97M-V on a cluster": -0.2}, "agreement": "The slab's 3 methods with dispersion agree on the sign, and span 0.15 eV, or 52% of r²SCAN+rVV10's value. RPBE, without dispersion, has the same sign as r²SCAN+rVV10.", "zero_point_term_to_add_eV": {"r²SCAN+rVV10": -0.06}}, {"quantity": "reaction energy before anything leaves", "definition": "The energy of the path's end less that of the reactants apart.", "eV": {"r²SCAN+rVV10": -0.47, "CCSD(T) on a cluster": -0.35, "HSE06-D3(BJ)": -0.27, "rev-vdW-DF2": -0.41, "RPBE": -0.17, "ωB97M-V on a cluster": -0.33}, "agreement": "The slab's 3 methods with dispersion agree on the sign, and span 0.20 eV, or 43% of r²SCAN+rVV10's value. RPBE, without dispersion, has the same sign as r²SCAN+rVV10.", "zero_point_term_to_add_eV": {"r²SCAN+rVV10": -0.04}}, {"quantity": "desorption energy of what leaves", "definition": "The energy of the products apart less that of the path's end. It includes the surface's relaxation afterwards, and no barrier to it was searched for.", "eV": {"r²SCAN+rVV10": 0.19, "CCSD(T) on a cluster": 0.14, "HSE06-D3(BJ)": 0.13, "rev-vdW-DF2": 0.16, "RPBE": -0.1, "ωB97M-V on a cluster": 0.14}, "agreement": "The slab's 3 methods with dispersion agree on the sign, and span 0.06 eV, or 32% of r²SCAN+rVV10's value. RPBE, without dispersion, has the opposite sign to r²SCAN+rVV10.", "zero_point_term_to_add_eV": {"r²SCAN+rVV10": -0.01}}], "rate_constants": {"about": "log₁₀ of rates in s⁻¹ over one saddle at one site, by harmonic transition-state theory. Each takes its method's energies, and r²SCAN+rVV10's quantum vibrations of the atoms that the zero-point terms cover, with those under 50 cm⁻¹ raised to that. The spread is that of the methods with dispersion. It isn't the whole error, since tunnelling, other paths, anharmonic motion and the other atoms' entropy are left out. None is given where a barrier is too low for the theory, or from a molecule that the method binds by under 3kT. They haven't been checked against measurements, and aren't rates of growth or etching.", "tables": [{"of": "From the gas over the saddle. It's for a free site and an ideal gas at 1 Torr, and holds while adsorbed molecules mostly desorb again. None is given where they would mostly fill the site.", "rates": [{"celsius": 25, "log10_per_second": {"r²SCAN+rVV10": -15.9, "HSE06-D3(BJ)": -21.4, "rev-vdW-DF2": -12.3, "RPBE": -18.2, "ωB97M-V on a cluster": -22.8}, "spread_in_decades": 10.5}, {"celsius": 250, "log10_per_second": {"r²SCAN+rVV10": -7.6, "HSE06-D3(BJ)": -10.7, "rev-vdW-DF2": -5.5, "RPBE": -8.9, "ωB97M-V on a cluster": -11.5}, "spread_in_decades": 6.0}, {"celsius": 600, "log10_per_second": {"r²SCAN+rVV10": -2.9, "HSE06-D3(BJ)": -4.8, "rev-vdW-DF2": -1.7, "RPBE": -3.7, "ωB97M-V on a cluster": -5.3}, "spread_in_decades": 3.6}]}, {"of": "From the path's start over the saddle. The molecule can desorb instead, so this doesn't rank gases by how readily they react.", "rates": [{"celsius": 25, "log10_per_second": {"r²SCAN+rVV10": -7.8, "HSE06-D3(BJ)": -13.0, "rev-vdW-DF2": -4.1, "RPBE": null, "ωB97M-V on a cluster": -14.3}, "spread_in_decades": 10.2}, {"celsius": 250, "log10_per_second": {"r²SCAN+rVV10": 1.1, "HSE06-D3(BJ)": null, "rev-vdW-DF2": null, "RPBE": null, "ωB97M-V on a cluster": null}}]}, {"of": "Backwards from the path's end over the saddle. The molecule can desorb instead, so this doesn't rank gases by how readily they react.", "rates": [{"celsius": 25, "log10_per_second": {"r²SCAN+rVV10": -14.8, "HSE06-D3(BJ)": -16.8, "rev-vdW-DF2": -10.0, "RPBE": null, "ωB97M-V on a cluster": -19.3}, "spread_in_decades": 9.3}, {"celsius": 250, "log10_per_second": {"r²SCAN+rVV10": -3.2, "HSE06-D3(BJ)": null, "rev-vdW-DF2": -0.5, "RPBE": null, "ωB97M-V on a cluster": null}}]}]}, "notes": ["A separate search over sites and conformers found no product of this equation alone that lies more than 0.05 eV below this path's.", "CCSD(T) on a cluster gave no energy for the saddle. Its T₁ diagnostic of 0.038 is too large for one reference to be trusted."], "states": {"about": "All of these are r²SCAN+rVV10's, unless a key names another method. An atom's number is its place in the cell, and a bonded neighbour is any atom within about 1.3 times the sum of the covalent radii, which at a saddle can be a mere contact. Energies count from the surface before the step, with any arriving gas far away. An imaginary wavenumber is from DFT's curvature along a direction that the optimiser's model gave, so its size is roughly a lower limit. Stiff vibrations are the harmonic ones above 1300 cm⁻¹, of the atoms around the reacting bonds alone. An atom's moment is that within its Voronoi cell. A slab's gap and edges are those of the whole thin slab at its k-points, surface states and underside included, so they aren't the material's own. Those points omit Γ, so they can overstate even the slab's gap, and serve only to compare states. Where a molecule has no bound empty level, its LUMO is a state of its box. The dipole is the whole cell's, and is positive where its positive end is on top. Bader's charges are left out where their basins were doubtful, and on a slab with covalent bonds between like atoms, where their signs can mislead. Hirshfeld's are on another scale, and are usually several times smaller. ", "in_order": [{"state": "the surface before the step", "is": "a minimum", "stiff_vibrations_per_cm": [2150, 2152], "bonded_neighbours_Å": {"Si49": "Si58 2.33, Si56 2.33, Si46 2.33"}, "hirshfeld_charges_e": {"Si49": 0.02}, "moments_muB": {"cell": 1.0, "Si49": 0.66}, "gap_eV": {"r²SCAN+rVV10": 1.21, "HSE06-D3(BJ)": 1.57}, "band_edges_from_the_vacuum_eV": {"r²SCAN+rVV10": {"highest_filled": -5.07, "lowest_empty": -3.87}, "HSE06-D3(BJ)": {"highest_filled": -5.28, "lowest_empty": -3.71}}, "dipole_e_Å": -0.01}, {"state": "the arriving gas", "is": "a molecule of CF₄", "lengths_Å": {"F85–C84": 1.32}, "bonded_neighbours_Å": {"C84": "F87 1.32, F88 1.32, F85 1.32, F86 1.32", "F85": "C84 1.32"}, "hirshfeld_charges_e": {"C84": 0.36, "F85": -0.09}, "homo_lumo_gap_eV": {"r²SCAN+rVV10": 10.78, "HSE06-D3(BJ)": 11.86}}, {"state": "the path's start", "is": "a minimum", "energy_eV": -0.14, "lengths_Å": {"Si49–F85": 3.89, "F85–C84": 1.33}, "stiff_vibrations_per_cm": [2150, 2152], "bonded_neighbours_Å": {"Si49": "Si56 2.33, Si58 2.33, Si46 2.33", "C84": "F86 1.32, F88 1.32, F85 1.33, F87 1.33", "F85": "C84 1.33"}, "hirshfeld_charges_e": {"Si49": 0.02, "C84": 0.36, "F85": -0.08}, "moments_muB": {"cell": 1.0, "Si49": 0.64}, "gap_eV": {"r²SCAN+rVV10": 1.2, "HSE06-D3(BJ)": 1.57}, "dipole_e_Å": 0.0}, {"state": "the saddle", "is": "a saddle", "energy_eV": 1.12, "lengths_Å": {"Si49–F85": 2.05, "F85–C84": 1.71}, "angles_deg": {"C84–F85–Si49": 172}, "imaginary_wavenumber_per_cm": 685, "stiff_vibrations_per_cm": [2143, 2145], "bonded_neighbours_Å": {"Si49": "F85 2.05, Si56 2.32, Si46 2.33, Si58 2.33", "C84": "F86 1.31, F87 1.31, F88 1.31, F85 1.71", "F85": "C84 1.71, Si49 2.05"}, "hirshfeld_charges_e": {"Si49": 0.08, "C84": 0.33, "F85": -0.16}, "moments_muB": {"cell": 1.0, "Si49": 0.34, "C84": 0.3}, "gap_eV": {"r²SCAN+rVV10": 1.03, "HSE06-D3(BJ)": 1.32}, "dipole_e_Å": 0.12}, {"state": "the path's end", "is": "a minimum", "energy_eV": -0.47, "lengths_Å": {"Si49–F85": 1.63, "F85–C84": 2.83}, "stiff_vibrations_per_cm": [2148, 2150], "bonded_neighbours_Å": {"Si49": "F85 1.63, Si58 2.34, Si56 2.34, Si46 2.35", "C84": "F88 1.32, F86 1.32, F87 1.33", "F85": "Si49 1.63"}, "hirshfeld_charges_e": {"Si49": 0.17, "C84": 0.26, "F85": -0.19}, "moments_muB": {"cell": 1.0, "C84": 0.71}, "gap_eV": {"r²SCAN+rVV10": 2.08, "HSE06-D3(BJ)": 2.51}, "dipole_e_Å": -0.18}, {"state": "the surface after the step", "is": "a minimum", "lengths_Å": {"Si49–F85": 1.62}, "stiff_vibrations_per_cm": [2148, 2150], "bonded_neighbours_Å": {"Si49": "F85 1.62, Si58 2.34, Si56 2.34, Si46 2.35", "F85": "Si49 1.62"}, "hirshfeld_charges_e": {"Si49": 0.18, "F85": -0.19}, "gap_eV": {"r²SCAN+rVV10": 2.08, "HSE06-D3(BJ)": 2.51}, "band_edges_from_the_vacuum_eV": {"r²SCAN+rVV10": {"highest_filled": -5.45, "lowest_empty": -3.37}, "HSE06-D3(BJ)": {"highest_filled": -5.69, "lowest_empty": -3.18}}, "dipole_e_Å": -0.1}, {"state": "the leaving gas", "is": "a molecule of CF₃", "bonded_neighbours_Å": {"C84": "F88 1.32, F86 1.32, F87 1.32"}, "hirshfeld_charges_e": {"C84": 0.25}, "moments_muB": {"molecule": 1.0, "C84": 0.74}, "homo_lumo_gap_eV": {"r²SCAN+rVV10": 3.85, "HSE06-D3(BJ)": 4.78}}]}, "structures": {"about": "Positions in Å of the reacting groups and the atoms that hold them, with the vacuum along +z. The minima and saddles are r²SCAN+rVV10's. The slab is periodic in its plane, so two bonded atoms may be printed a cell apart.", "the path's start": "Si46 5.77 2.72 12.96; Si49 5.77 4.13 14.82; Si56 3.84 5.43 14.87; Si58 7.69 5.43 14.88; C84 5.34 0.89 18.82; F85 5.56 1.92 18.01; F86 4.04 0.79 19.05; F87 5.78 -0.22 18.25; F88 5.98 1.09 19.96", "the saddle": "Si46 5.76 2.71 12.96; Si49 5.76 4.12 14.81; Si56 3.84 5.43 14.87; Si58 7.69 5.42 14.88; C84 5.63 2.34 18.10; F85 5.71 3.03 16.55; F86 4.43 2.61 18.57; F87 5.83 1.05 17.99; F88 6.57 2.93 18.80", "the path's end": "Si46 5.77 2.71 12.95; Si49 5.77 4.10 14.84; Si56 3.84 5.43 14.87; Si58 7.70 5.43 14.87; C84 5.82 1.11 18.13; F85 5.77 3.15 16.16; F86 4.70 1.62 18.62; F87 5.91 -0.18 18.40; F88 6.87 1.77 18.58"}, "run_times": ["search for the step's paths with the learned potential PET-MAD and D3(BJ) (88 atoms): 1,778 s on 16 vCPUs (AMD EPYC).", "starts for a second search with the learned potential PET-MAD and D3(BJ) (88 atoms): 336 s on 8 vCPUs (AMD EPYC).", "searches for saddles and their ends with a learned potential, and not DFT (88 atoms): 55 s on one shared H100.", "single points on a second search's paths with the learned potential PET-MAD and D3(BJ) (88 atoms): 61 s on 4 vCPUs (AMD EPYC).", "search for the lowest product with the learned potential PET-MAD and D3(BJ) (88 atoms): 168 s on 16 vCPUs (AMD EPYC).", "first guesses at the step's saddles with the learned potential PET-MAD and D3(BJ) (88 atoms): 304 s on 16 vCPUs (AMD EPYC).", "relaxations with a learned potential, and not DFT (84 atoms): 8 s on one shared H100.", "checks of the proposed structures with the learned potential PET-MAD and D3(BJ) (88 atoms): 37 s on 8 vCPUs (AMD EPYC).", "single points of a molecule or a capped cluster in HSE06-D3(BJ), ωB97M-V, r²SCAN+rVV10, in a triple-zeta basis, in PySCF, 7 runs (4 to 18 atoms): 41 to 389 s each on 8 vCPUs (AMD EPYC, Intel Xeon).", "CCSD(T) of a molecule or a capped cluster in a triple-zeta basis, with MP2 in a quadruple-zeta one, in PySCF (13 atoms): 196 s on 16 vCPUs (Intel Xeon).", "CCSD(T) of a molecule or a capped cluster in a triple-zeta basis, with MP2 in a quadruple-zeta one, in PySCF, 3 runs (4 to 14 atoms): 42 to 105 s each on 8 vCPUs (AMD EPYC).", "CCSD(T) of a molecule or a capped cluster in a triple-zeta basis, with MP2 in a quadruple-zeta one, in PySCF, 3 runs (18 atoms): 2,869 to 3,128 s each on 32 vCPUs (AMD EPYC, Intel Xeon)."]}